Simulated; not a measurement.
{"formula": "Rh4Zn3Sn", "space_group": "R-3m", "property": "optical response and colour of a metal", "method": {"name": "r²SCAN", "program": "dft", "known_error": "In our tests on 21 metals, its reflectance near 633 nm missed the measured one by 4 percentage points in the median, but by 19 to 28 in copper, TiN and AuAl₂, and in an earlier test by 38 in VN."}, "notes": ["The spectrum is that of independent particles, without local fields or spin–orbit coupling. The free electrons' damping isn't calculated, but taken as 0.1 eV. The transitions between bands are smeared by 0.1 eV, and their lifetimes, which would smooth peaks and dips, are left out.", "A reflectance is a flat surface's at normal incidence, and the colour is that of its mirror reflection in daylight. They and ε are means over polarisations. The film is free-standing and has that mean ε, and the sunlight is AM1.5G. The sphere is far smaller than the wavelength, and a value for a range is a mean over photon energy.", "The lowest plasmon is taken as the first energy at which ε₁ rises through zero with an ε₂ under 2, or under 5 if that zero is sharp. The strongest peak of energy loss can lie far higher. Over 8 eV ε₁ often grazes zero, so the plasmon can be many eV wide, and another zero could have counted. Its energy hasn't been tested against measurement."], "values": {"unscreened_plasma_energy_of_free_electrons_eV": 5.45, "least_unscreened_plasma_energy_over_polarisations_eV": 5.33, "polarisation_of_plasmon_and_onset": "none, as they are those of the mean ε", "lowest_plasmon_eV": 15.27, "interband_onset_eV": null, "reflectance_percent": {"450 nm": 52, "550 nm": 53, "633 nm": 52, "650 nm": 51}, "permittivity_at_633_nm": {"ε1": 1.2, "ε2": 19}, "interband_ε2": {"0.5 eV": 20, "0.75 eV": 15, "1 eV": 16, "1.25 eV": 19, "1.5 eV": 19, "2 eV": 19, "3 eV": 10, "5 eV": 4.5}, "colour_CIELAB": {"L*": 78, "a*": -1, "b*": 1, "C*": 2}, "sunlight_absorbed_by_an_opaque_piece_percent": 43, "daylight_through_a_10_nm_film_percent": 25, "width_of_hyperbolic_range_eV": 0.0, "absorption_of_a_small_sphere_in_water_um2_per_um3": {"400 to 700 nm": 18, "700 to 1350 nm": 7.1}, "mean_interband_ε2_from_800_to_2500_nm": 17}, "structure": {"cell": {"a": 4.303, "c": 21.122}, "sites": [["Rh", "6c", 0, 0, 0.124], ["Rh", "6c", 0, 0, 0.3746], ["Zn", "3a", 0, 0, 0], ["Zn", "6c", 0, 0, 0.2541], ["Sn", "3b", 0, 0, 0.5]], "relaxed_in": "r²SCAN", "starting_structure": "a calculated one from the Alexandria database"}, "ground_state": {"method": "r²SCAN", "program": "dft", "energy_above_hull_meV_per_atom": 0, "magnetic_order": "none"}, "notes_on_the_results": {"notes": ["The free electrons' plasma energy is 5.45 eV (5.5 across c and 5.3 along c). The mean ε₁ first rises through zero at 1.65 eV, but with an ε₂ of 19 that is too damped to count as a plasmon. The lowest zero that is sharp, or has little loss, is the plasmon at 15.27 eV.", "Up to 8 eV, the mean ε₂ of the transitions between bands has local peaks of 19 at 1.4 eV and 8.1 at 5.8 eV. It is already over 1 at 0.3 eV, the lowest energy that is looked at, so no onset is given. A clear window, in which it stays under 1 just above the plasmon, is looked for only where the plasmon lies under 5 eV.", "Between 0.5 and 5 eV, a small sphere of it in water absorbs with its most prominent peak at 4.06 eV, where its cross-section for each volume is 57 μm² per μm³ and ε is −0.52 + 5.9i for the polarisation that absorbs most. The sphere's plasmon needs ε₁ near −3.5 and a small ε₂.", "From 1.47 eV to 1.73 eV, ε₁ is negative for one polarisation and positive for another, and that is the widest of several such stretches. But to count as hyperbolic it has to be larger in size than ε₂ in both, and no such range is 0.05 eV wide. Within that stretch it comes nearest at 1.60 eV, where ε is −0.47 + 20i across c and 0.52 + 19i along c."]}, "run_times": {"this_property": ["r²SCAN single point with independent-particle optics (8 atoms, 500 k-points, 116 bands, k·p interpolation between the k-points): 89 s on 4 vCPUs (AMD EPYC)."]}}